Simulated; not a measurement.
{"formula": "Ca4IrAg", "space_group": "C2/c", "property": "orbital make-up of the electronic states", "method": {"name": "r²SCAN, with Löwdin's projections of the states", "program": "our DFT code", "known_error": "In our tests on 61 crystals, our DFT code and VASP agreed within 0.05 eV on a centre and 1 point on a share nine times in ten, but another choice of orbitals often changes a share by 10 to 60% of itself, and typically moves a centre by 0.1 eV, or by 0.3 for an early metal's d and 0.7 for a metal's p."}, "notes": ["Our DFT code projects the states on free atoms' orbitals, made orthogonal by Löwdin's method, and our own script averages over energy, so counts and shares are approximate.", "A shell's centre is the mean energy of the middle 80% of its filled states, over all its element's atoms, and its marks are the means around their 10% and 90% points. Its count includes its share of the bonds, so a formally empty shell has one too.", "Energies are from the Fermi level, and states are counted down to −12 eV. A shell may have gaps between its marks, so its centre is a mean and needn't be a level. Weight in a distant band can pull a mark far out, and the centre too.", "Densities of states are of both spins, and are converged to about 5%, except beside narrow peaks and in dips. Those at the Fermi level are averaged over about 0.1 eV, so beside a steep edge they take in its tail.", "The empty d shell of Ca is projected on for the shares, and not for the counts.", "The d shell of Ca is wide enough to take in part of the neighbours' states, so its weight at the Fermi level can be too high.", "These states are calculated without spin–orbit coupling, which would split Ir 5d."], "caution": "Some of these results are doubtful; see the notes after them.", "values": {"filled_shells": {"Ir 5d": {"electrons_per_atom": 8.8, "centre_eV": -2.09, "lower_mark_eV": -2.7, "upper_mark_eV": -1.2}, "Ag 4d": {"electrons_per_atom": 9.9, "centre_eV": -5.04, "lower_mark_eV": -5.1, "upper_mark_eV": -4.9}}, "states_at_the_fermi_level_per_eV_per_atom": 0.53, "mean_states_per_eV_per_atom_in_ranges_from_the_fermi_level": {"−1.5 to 0 eV": 0.58, "−0.3 to 0 eV": 0.47, "0 to 0.3 eV": 0.54, "0 to 1.5 eV": 0.78}, "shares_at_the_fermi_level_percent": {"Ca 3d": 49, "Ir 5d": 6, "Ag 4d": 1, "the rest": 45}, "states_at_the_fermi_level_per_eV_per_atom_of_its_element": {"Ca 3d": 0.39, "Ir 5d": 0.18, "Ag 4d": 0.022}}, "structure": {"cell": {"a": 9.296, "b": 13.641, "c": 6.404, "beta": 121.15}, "sites": [["Ca", "8f", 0.1156, 0.1691, 0.086], ["Ca", "8f", 0.2125, 0.4377, 0.2898], ["Ir", "4e", 0, 0.0008, 0.25], ["Ag", "4e", 0, 0.637, 0.25]], "relaxed_in": "r²SCAN", "starting_structure": "a calculated one from the Alexandria database"}, "ground_state": {"method": "r²SCAN", "program": "our DFT code", "energy_above_hull_meV_per_atom": 1, "magnetic_order": "none"}, "notes_on_the_results": {"notes": ["Within 1.5 eV of the Fermi level the density of states, per eV and atom and averaged over about 0.1 eV, is highest (1.14) at the upper end of that range. Within 1.5 eV of the Fermi level it is lowest (0.41) at −0.30 eV.", "The rest of the states lies in shells that aren't named, such as most elements' outer s, or in no orbital, as between the atoms. At the Fermi level it is so large that the named shells are a poor description. Most metals' empty p shells aren't projected on, so their neighbours' counts and shares take in part of that weight."]}, "run_times": {"this_property": ["Our DFT code, r²SCAN single point with density of states, 2 runs (12 atoms, 6×6×6 k-mesh, 12×12×12 k-mesh for the density of states): 69 to 77 s each on 16 vCPUs (AMD EPYC).", "Of these, the runs added for the analysis of the shells (methods run: r²SCAN) used 18 vCPU-minutes.", "Of these, the runs added for the analysis of the Fermi level (methods run: r²SCAN) used 21 vCPU-minutes.", "A calculation may also rest on runs that weren't added for it."]}}